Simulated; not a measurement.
{"formula": "TlS", "space_group": "I4/mcm", "property": "relaxed structure and ground state", "method": {"name": "OFR2", "program": "VASP 6.6.1", "in_general": "The crystal is relaxed with density functional theory in VASP, a plane-wave PAW code, using OFR2, a meta-GGA functional that takes the density's Laplacian in place of the orbitals' kinetic energy, with spin. DFT starts from a learned potential's guess (PET-MAD or PET-OMat) where that lies near the starting structure, and from the starting structure too where the guess goes far. A few collinear magnetic orders are tried wherever a moment survives, and the relaxation keeps the starting symmetry unless such an order lowers it. All this is at 0 K, for perfectly ordered crystals, without zero-point energy, spin–orbit coupling, a Hubbard U or long-range dispersion forces. VASP gives the energies, forces and stresses, and our own optimiser moves the atoms and the cell, with the stress corrected for the finite cutoff. In our tests 14 of 17 magnets with up to four atoms gave a result, for 4 to 38 core-hours each, and most larger ones hadn't after three hours on 16 CPUs. Its stress missed its energy's slope by enough to move the volumes of elemental H, Mn and Fe by 4 to 5%, and its forces on Zr were noisy by up to 0.08 eV/Å. Two elements that it doesn't take here converged in it to energies that seem too low by over 0.1 eV per atom, and a compound could do the same.", "caveats": ["Spin–orbit coupling, which is left out, may narrow or close this gap. In our tests on 202 insulators with thallium, pooled over methods from PBE and r²SCAN to hybrids and G₀W₀, it took 0.15 eV off the gap in the median, and up to 1.0.", "In our tests this functional took one or more elements, which it isn't run on, to energies that seem too low by over 0.1 eV per atom. A compound could do the same."]}, "values": {"volume_Å3_per_atom": 25.72, "density_g_per_cm3": 7.63, "formation_energy_eV_per_atom": -0.287, "band_gap_eV": 0.47, "least_direct_gap_eV": 1.01, "magnetic_order": "none"}, "structure": {"cell": {"a": 7.751, "c": 6.849}, "sites": [["Tl", "4a", 0, 0, 0.25], ["Tl", "4b", 0, 0.5, 0.25], ["S", "8h", 0.1751, 0.6751, 0]], "relaxed_in": "OFR2", "starting_structure": "a measured one from the Crystallography Open Database", "before_relaxation": {"space_group": "I4/mcm", "cell": {"a": 7.786, "c": 6.8}, "sites": [["Tl", "4a", 0, 0, 0.25], ["Tl", "4b", 0, 0.5, 0.25], ["S", "8h", 0.179, 0.679, 0]]}}, "measured": ["Measured at an unlisted temperature: a = 7.786 Å and c = 6.800 Å (Hahn and Klingler, Zeitschrift für anorganische und allgemeine Chemie 260, 110, 1949; COD 1538054). The relaxed volume is 0.2% smaller. In the measured cell, the relaxed fractional coordinates put every atom within 0.05 Å of its measured place."], "notes_on_the_results": {"notes": ["Relaxed TlS: space group I4/mcm, 8 atoms in the primitive cell, 25.72 Å³ per atom, 7.63 g/cm³", "Neighbours: Tl1 has 8 S at 3.33 Å and 2 Tl at 3.42 Å [TlS₈ square antiprism]. Tl2 has 4 S at 2.57 Å [TlS₄ tetrahedron, angles 97 to 116°]. S has 6 Tl (2 at 2.57 and 4 at 3.33 Å, the nearest two 83° apart).", "Formation energy: −0.287 eV per atom, from hcp Tl (space group P6_3/mmc) and orthorhombic S₈ (space group Fddd).", "Magnetism: no moments survive from a start with parallel spins.", "Band gap (OFR2): 0.47 eV, indirect, from the zone-boundary point k = (1, 0, 0) to a point near k = (0.5, 0.5, 0.26). The least direct gap is 1.01 eV, at a point near k = (1, 0, 0.07). Spin–orbit coupling, which is left out, may narrow or close this gap. In our tests on 202 insulators with thallium, pooled over methods from PBE and r²SCAN to hybrids and G₀W₀, it took 0.15 eV off the gap in the median, and up to 1.0. Here k is in the reciprocal axes of the conventional cell."]}, "run_times": {"this_calculation": ["VASP, OFR2 single point (8 atoms, 3×3×3 k-mesh, spin-polarised, light settings): 77 s on 4 vCPUs (Intel Xeon).", "The learned potential PET-OMat, finite-difference Hessian to precondition DFT's relaxation, 2 runs (8 atoms): 10 to 12 s each on 4 vCPUs.", "VASP, OFR2 relaxation (8 atoms, 3×3×3 k-mesh, 4 steps): 5.2 min on 4 vCPUs (AMD EPYC).", "VASP, OFR2 relaxation (8 atoms, 5×5×5 k-mesh, 3 steps): 3.1 min on 16 vCPUs (AMD EPYC).", "VASP, OFR2 single point with band energies (8 atoms, 5×5×5 k-mesh, bands at 91 k-points): 3.8 min on 16 vCPUs (AMD EPYC).", "Together these used 2.3 vCPU-hours."]}}